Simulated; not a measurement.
{"formula": "Y2MgIr4Ga3", "space_group": "P-4m2", "property": "relaxed structure and formation energy", "method": {"name": "r²SCAN", "program": "our DFT code", "known_error": "On alloys and other crystals with few anions or none in our tests, it missed measured formation enthalpies by 0.05 eV per atom and volumes by 1.5% on average. Its competing phases and elements may have used any of our builds. Put on one zero, their energies agreed within 0.13 meV per atom in nine of ten, but about one magnetic run in fifty ended in another state."}, "notes": ["A learned potential took the relaxation's first steps, and DFT finished it. No distortion of lower symmetry was looked for, except any that an order of spins or orbitals brings, so the crystal may be unstable against one.", "The values with spin–orbit coupling rest on a further run, with no atom moved. All the others leave it out. In our tests on six compounds, our DFT code and VASP differed by 0.01 eV per atom on average in the coupling's effect on the formation energy.", "The hull is built from a list of measured and predicted phases of these elements, in the same method. Most of those were relaxed by a learned potential and then loosely by DFT, which in a few left the potential's cell as it was.", "In our tests the cohesive energies of 22 transition metals missed by 0.4 eV per atom on average, and a compound carries its elements' errors in proportion.", "The states at the Fermi level are averaged over about 0.1 eV.", "A label such as Ir1 counts that element's sites, in the structure's order.", "The formation energy is relative to hcp Y (ferromagnetic in r²SCAN, unlike the real metal; the moments lower that metal by about 40 meV per Y atom), hcp Mg, fcc Ir and α-Ga.", "Our list of phases has no other structure of this formula, so none was compared."], "structure": {"cell": {"a": 4.165, "c": 10.477}, "sites": [["Y", "2g", 0, 0.5, 0.2677], ["Mg", "1a", 0, 0, 0], ["Ir", "1c", 0.5, 0.5, 0.5], ["Ir", "1d", 0, 0, 0.5], ["Ir", "2g", 0, 0.5, 0.857], ["Ga", "1b", 0.5, 0.5, 0], ["Ga", "2g", 0, 0.5, 0.6251]], "relaxed_in": "r²SCAN", "before_relaxation": {"source": "a calculated one from the Alexandria database", "space_group": "P-4m2", "cell": {"a": 4.157, "c": 10.747}, "sites": [["Y", "2g", 0, 0.5, 0.2652], ["Mg", "1a", 0, 0, 0], ["Ir", "1c", 0.5, 0.5, 0.5], ["Ir", "1d", 0, 0, 0.5], ["Ir", "2g", 0, 0.5, 0.8545], ["Ga", "1b", 0.5, 0.5, 0], ["Ga", "2g", 0, 0.5, 0.6266]]}}, "values": {"formation_energy_eV_per_atom": -0.747, "energy_above_hull_meV_per_atom": 38, "cohesive_energy_eV_per_atom": 5.44, "band_gap_eV": 0.0, "states_at_fermi_level_per_eV_per_atom": 0.42, "unenhanced_sommerfeld_coefficient_mJ_per_K2_per_mol_of_atoms": 1.0, "density_g_per_cm3": 10.78, "volume_Å3_per_atom": 18.17, "magnetic_order": "none", "formation_energy_with_spin_orbit_eV_per_atom": -0.727, "band_gap_with_spin_orbit_eV": 0.0, "states_at_fermi_level_with_spin_orbit_per_eV_per_atom": 0.44, "dimensions_of_bonding": 3, "is_polar": false, "nearest_neighbours_Å": {"Ir–Ga": 2.43, "Mg–Ir": 2.56, "Y–Ga": 3.15}, "neighbours": {"Y": "6 Ga (4 at 3.15 and 2 at 3.49 Å), 8 Ir (4 at 3.20 and 4 at 3.22 Å) and 2 Mg at 3.49 Å", "Mg": "4 Ir at 2.56 Å, 4 Ga at 2.94 Å and 4 Y at 3.49 Å [distorted cuboctahedron]", "Ir1 and Ir2": "4 Ga at 2.46 Å, 4 Ir at 2.94 Å and 4 Y at 3.20 Å [distorted cuboctahedron]", "Ir3": "3 Ga (1 at 2.43 and 2 at 2.56 Å), 2 Mg at 2.56 Å and 4 Y at 3.22 Å", "Ga1": "4 Ir at 2.56 Å, 4 Mg at 2.94 Å and 4 Y at 3.49 Å [distorted cuboctahedron]", "Ga2": "5 Ir (1 at 2.43 and 4 at 2.46 Å) and 4 Y at 3.15 Å"}, "shortest_distances_of_other_pairs_Å": {"Ga–Ga": 3.94}, "lowest_mixture_of_other_formulas": [{"formula": "Y2Ir3Ga5", "space_group": "Ibam", "share_of_atoms": 0.5, "formation_energy_eV_per_atom": -0.843, "structure_is_from": "Alexandria"}, {"formula": "YIr2", "space_group": "Fd-3m", "share_of_atoms": 0.3, "formation_energy_eV_per_atom": -0.872, "structure_is_from": "the Materials Project"}, {"formula": "Mg2IrGa", "space_group": "P6_3/mmc", "share_of_atoms": 0.2, "formation_energy_eV_per_atom": -0.508, "structure_is_from": "Alexandria"}], "energy_above_that_mixture_meV_per_atom": 38}, "notes_on_the_results": {"notes": ["No lower state came from starting with parallel or opposed spins."]}, "run_times": {"relaxation_and_ground_state": ["The learned potential PET-MAD, first guess at the structure, which DFT may not use (10 atoms): 15 s on 4 vCPUs (AMD EPYC).", "Our DFT code, r²SCAN single point, 8 runs (10 atoms): from 12 s (196 k-points, light settings) to 34 s (196 k-points, spin-polarised, light settings) on 4 vCPUs (AMD EPYC), summing to 3.1 min.", "Our DFT code, r²SCAN single point, 4 runs (20 atoms, spin-polarised, light settings): from 18 s (98 k-points) to 25 s (108 k-points) on 16 vCPUs (AMD EPYC), summing to 85 s.", "Our DFT code, r²SCAN relaxation (10 atoms, 200 k-points, 5 steps): 33 s on 4 vCPUs (AMD EPYC).", "Our DFT code, r²SCAN single point with band energies (10 atoms, 256 k-points, bands at 126 k-points): 13 s on 16 vCPUs (AMD EPYC).", "Our DFT code, r²SCAN single point with density of states (10 atoms, 147 k-points, 1,176-point k-mesh for the density of states): 33 s on 4 vCPUs (AMD EPYC).", "Our DFT code, r²SCAN+SOC single point with density of states (10 atoms, 147 k-points, 1,176-point k-mesh for the density of states): 37 s on 16 vCPUs (AMD EPYC).", "Together these used 54 vCPU-minutes."]}}